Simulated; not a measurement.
{"formula": "Y2AgAu", "space_group": "P4/mmm", "property": "plasma frequency and Fermi velocity", "method": {"name": "r²SCAN", "program": "The DFT code and BoltzTraP2 26.3.1", "known_error": "In our tests on 28 metals, its plasma frequencies missed the measured ones by 13% in the median and were mostly too high, most of all in the magnets Fe and FeSn, at 1.7 and 2.6 times the measured."}, "notes": ["BoltzTraP2 interpolated the bands from 500 irreducible k-points. The sums over the Fermi surface are at 300 K, without spin–orbit coupling. The plasma frequency is Drude's, unscreened. All electrons are taken to have one mean free path λ, which isn't calculated. Correlations that make electrons heavier are left out."], "values": {"plasma_frequency_eV": 5.09, "rms_fermi_velocity_1e5_m_per_s": 6.53, "resistivity_times_mean_free_path_1e-16_ohm_m2": 12.7, "lowest_plasma_frequency_eV": 4.95, "highest_plasma_frequency_eV": 5.16, "resistivity_times_mean_free_path_along_best_axis_1e-16_ohm_m2": 12.5, "resistivity_times_mean_free_path_along_worst_axis_1e-16_ohm_m2": 13.2}, "structure": {"cell": {"a": 3.604, "c": 7.21}, "sites": [["Y", "2g", 0, 0, 0.2552], ["Ag", "1c", 0.5, 0.5, 0], ["Au", "1d", 0.5, 0.5, 0.5]], "relaxed_in": "r²SCAN", "starting_structure": "a calculated one from the Alexandria database"}, "ground_state": {"method": "r²SCAN", "program": "dft", "energy_above_hull_meV_per_atom": 13, "magnetic_order": "none"}, "notes_on_the_results": {"notes": ["The plasma frequency is 5.16 eV in the ab plane and 4.95 along c, with a root mean square of 5.09. On their own k-mesh, these sums have 0.54 states per eV and atom at the Fermi level.", "The resistivity times λ is 12.5 × 10⁻¹⁶ Ω m² in the ab plane and 13.2 along c, with a harmonic mean of 12.7."]}, "run_times": {"this_property": ["r²SCAN single point with band energies, 5 runs (4 atoms, 486 k-points): from 10 s (bands at 90 k-points) to 19 s (bands at 320 k-points) on 4 vCPUs (AMD EPYC), summing to 70 s.", "BoltzTraP2, band interpolation and Boltzmann transport, 3 runs (4 atoms, 4 bands): from 8 s (500 irreducible k-points) to 9 s (216 irreducible k-points) on 4 vCPUs (AMD EPYC), summing to 26 s.", "Together these used 6.4 vCPU-minutes."]}}